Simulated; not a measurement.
{"formula": "Ba3Tb2P4S16", "space_group": "Pbcn", "property": "relaxed structure and ground state", "method": {"name": "MS2", "program": "VASP 6.6.1", "in_general": "The crystal is relaxed with density functional theory in VASP, a plane-wave PAW code, using MS2, a meta-GGA functional, with spin. DFT starts from a learned potential's guess (PET-MAD or PET-OMat) where that lies near the starting structure, and from the starting structure too where the guess goes far. A few collinear magnetic orders are tried wherever a moment survives, and the relaxation keeps the starting symmetry unless such an order lowers it. All this is at 0 K, for perfectly ordered crystals, without zero-point energy, spin–orbit coupling, a Hubbard U or long-range dispersion forces. VASP gives the energies, forces and stresses, and our own optimiser moves the atoms and the cell, with the stress corrected for the finite cutoff. In our tests, runs on one structure settled in states up to 0.17 eV per atom apart, and volumes were up to 8% too small.", "caveats": ["Holding 4f in the core can leave false steps in formation energy against La and Lu, which keep it in the valence. We haven't measured them in MS2. A frozen 4f shell overstates the lanthanides' contraction. In our r²SCAN tests against measured cells, insulators' volumes were typically 2% too large with Pr or Nd and 1 to 2% too small with Dy to Tm, against 0.5% too large with Y, La or Lu.", "Our PAW files hold the 4f electrons of Tb in the core, as those of a trivalent ion, so its 4f moments and levels are left out unless a method treats that shell by name."]}, "notes": ["Tb is calculated as trivalent, with its 4f electrons held in the core, so their moment and levels are left out.", "Holding 4f in the core can leave false steps in formation energy against La and Lu, which keep it in the valence. We haven't measured them in MS2. A frozen 4f shell overstates the lanthanides' contraction. In our r²SCAN tests against measured cells, insulators' volumes were typically 2% too large with Pr or Nd and 1 to 2% too small with Dy to Tm, against 0.5% too large with Y, La or Lu."], "values": {"volume_Å3_per_atom": 25.39, "density_g_per_cm3": 3.58, "formation_energy_eV_per_atom": -1.312, "band_gap_eV": 2.81, "least_direct_gap_eV": 2.81, "magnetic_order_without_4f_moments": "none"}, "structure": {"cell": {"a": 19.269, "b": 10.362, "c": 12.717}, "sites": [["Ba", "4c", 0, 0.1176, 0.25], ["Ba", "8d", 0.2273, 0.2102, 0.6075], ["Tb", "8d", 0.0736, 0.3717, 0.8871], ["P", "8d", 0.1025, 0.4958, 0.1393], ["P", "8d", 0.131, 0.0629, 0.9515], ["S", "8d", 0.017, 0.3883, 0.0994], ["S", "8d", 0.0328, 0.1198, 0.9136], ["S", "8d", 0.0685, 0.3212, 0.6688], ["S", "8d", 0.1467, 0.07, 0.1114], ["S", "8d", 0.1496, 0.1149, 0.3948], ["S", "8d", 0.1522, 0.4364, 0.2685], ["S", "8d", 0.1671, 0.4947, 0.5143], ["S", "8d", 0.1915, 0.2076, 0.887]], "relaxed_in": "MS2", "starting_structure": "a measured one from the Crystallography Open Database", "before_relaxation": {"space_group": "Pbcn", "cell": {"a": 19.113, "b": 10.261, "c": 12.616}, "sites": [["Ba", "4c", 0, 0.1196, 0.25], ["Ba", "8d", 0.2278, 0.2111, 0.6112], ["Tb", "8d", 0.0736, 0.3715, 0.887], ["P", "8d", 0.1027, 0.4954, 0.1397], ["P", "8d", 0.1312, 0.0609, 0.9514], ["S", "8d", 0.0163, 0.3868, 0.1001], ["S", "8d", 0.0316, 0.1175, 0.9142], ["S", "8d", 0.0695, 0.3189, 0.6675], ["S", "8d", 0.1469, 0.0689, 0.1127], ["S", "8d", 0.1503, 0.1181, 0.3945], ["S", "8d", 0.1528, 0.4327, 0.2698], ["S", "8d", 0.1684, 0.4938, 0.5139], ["S", "8d", 0.1929, 0.2058, 0.8854]]}}, "measured": ["The calculation began from the structure of COD 4000674 (Klawitter et al., Chemistry of Materials, 2005, doi:10.1021/cm051860n)."], "notes_on_the_results": {"notes": ["Relaxed Ba₃Tb₂P₄S₁₆: space group Pbcn, 100 atoms in the primitive cell, 25.39 Å³ per atom, 3.58 g/cm³", "Neighbours: Ba1 has 8 S at 3.28 to 3.42 Å [distorted BaS₈ cube]. Ba2 has 9 S at 3.24 to 3.62 Å. Tb has 8 S at 2.75 to 3.04 Å. P1 and P2 have 4 S at 2.00 to 2.07 Å. S1 and S3 have 1 P at 2.04 to 2.05 Å, 2 Tb at 2.83 to 3.04 Å and 1 Ba at 3.36 to 3.41 Å. S2 and S6 have 1 P at 2.00 to 2.04 Å, 1 Tb at 2.75 to 2.92 Å and 1 Ba at 3.28 to 3.45 Å. S4 has 1 P at 2.06 Å and 3 Ba (1 at 3.29, 1 at 3.33 and 1 at 3.37 Å). S5 has 1 P at 2.01 Å and 2 Ba at 3.25 and 3.42 Å. S7 and S8 have 1 P at 2.02 to 2.07 Å, 1 Tb at 2.79 to 2.84 Å and 2 Ba at 3.24 to 3.62 Å. The shortest Ba–P distance is 3.90 Å.", "Formation energy: −1.312 eV per atom, from bcc Ba (space group Im-3m), hcp Tb (space group P6_3/mmc), black P (space group Cmce; measured enthalpies usually start from red P or else from white P, which lies higher) and orthorhombic S₈ (space group Fddd).", "Magnetism: no moments survive from a start with parallel spins. Tb's 4f moment is left out, since its 4f electrons are held in the core.", "Band gap (MS2): 2.81 eV, direct, at a point near k = (0, 0, 0.17). The conduction bands are as low at a point near k = (0.05, 0.21, 0.23), to within 0.01 eV. Here k is in the reciprocal axes of the conventional cell."]}, "run_times": {"this_calculation": ["The learned potential PET-OMat, first guess at the structure, which DFT may not use (100 atoms): 12 s on 4 vCPUs (Intel Xeon).", "VASP, MS2 single point, 2 runs (100 atoms): 47 min (4 k-points, spin-polarised, light settings) and 74 min (12 k-points) on 16 vCPUs.", "The learned potential PET-OMat, finite-difference Hessian to precondition DFT's relaxation (100 atoms): 31 s on 4 vCPUs (AMD EPYC).", "VASP, MS2 relaxation (100 atoms, 4 k-points, 3 steps): 49 min on 32 vCPUs (AMD EPYC).", "VASP, MS2 single point with band energies, unfinished (100 atoms, 4 k-points): 6.0 h on 16 vCPUs (AMD EPYC).", "VASP, MS2 single point with band energies (100 atoms, 12 k-points, bands at 73 k-points): 3.5 h on 32 vCPUs (Intel Xeon).", "Together these used 267 vCPU-hours."]}}